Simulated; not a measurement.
{"formula": "LaNiCuP2", "space_group": "I-4m2", "property": "relaxed structure and formation energy", "method": {"name": "r²SCAN", "program": "dft", "known_error": "On compounds other than oxides and halides in our tests, it missed measured formation enthalpies by 0.06 eV per atom and volumes by 1.6% on average. Its competing phases and elements may have used any of our builds. Put on one zero, their energies agreed within 0.13 meV per atom in nine of ten, but about one magnetic run in fifty ended in another state."}, "notes": ["A learned potential took the relaxation's first steps, and DFT finished it. No distortion of lower symmetry was looked for, except any that an order of spins or orbitals brings, so the crystal may be unstable against one.", "The hull is built from a list of measured and predicted phases of these elements, in the same method. Most of those were relaxed by a learned potential and then loosely by DFT, which in a few left the potential's cell as it was.", "In our tests the cohesive energies of 22 transition metals missed by 0.4 eV per atom on average, and a compound carries its elements' errors in proportion.", "The states at the Fermi level are averaged over about 0.1 eV.", "Our list of phases has no other structure of this formula, so none was compared."], "values": {"formation_energy_eV_per_atom": -0.936, "energy_above_hull_meV_per_atom": 26, "cohesive_energy_eV_per_atom": 4.79, "band_gap_eV": 0.0, "states_at_fermi_level_per_eV_per_atom": 0.47, "unenhanced_sommerfeld_coefficient_mJ_per_K2_per_mol_of_atoms": 1.1, "density_g_per_cm3": 6.51, "volume_Å3_per_atom": 16.49, "magnetic_order": "none", "dimensions_of_bonding": 3, "is_polar": false, "nearest_neighbours_Å": {"Cu–P": 2.29, "Ni–P": 2.29, "La–P": 3.14}, "neighbours": {"La": "8 P at 3.14 Å, 4 Ni at 3.34 Å, 4 Cu at 3.34 Å and 4 La at 3.90 Å [distorted LaP₈ cube; 2 more P at 3.91 Å]", "Ni": "4 P at 2.29 Å, 4 Cu at 2.76 Å and 4 La at 3.34 Å [NiP₄ tetrahedron, angles 106 to 117°]", "Cu": "4 P at 2.29 Å, 4 Ni at 2.76 Å and 4 La at 3.34 Å [CuP₄ tetrahedron, angles 106 to 117°]", "P": "2 Ni at 2.29 Å, 2 Cu at 2.29 Å and 4 La at 3.14 Å"}, "shortest_distances_of_other_pairs_Å": {"Ni–Ni": 3.9, "Cu–Cu": 3.9}, "lowest_mixture_of_other_formulas": [{"formula": "La2Ni3CuP4", "space_group": "P-4m2", "share_of_atoms": 0.667, "formation_energy_eV_per_atom": -1.025, "structure_is_from": "Alexandria"}, {"formula": "LaCu2P2", "space_group": "I4/mmm", "share_of_atoms": 0.333, "formation_energy_eV_per_atom": -0.835, "structure_is_from": "Alexandria"}], "energy_above_that_mixture_meV_per_atom": 26}, "structure": {"cell": {"a": 3.904, "c": 10.819}, "sites": [["La", "2a", 0, 0, 0], ["Ni", "2c", 0, 0.5, 0.25], ["Cu", "2d", 0, 0.5, 0.75], ["P", "4e", 0, 0, 0.361]], "relaxed_in": "r²SCAN", "before_relaxation": {"source": "a calculated one from the Alexandria database", "space_group": "I-4m2", "cell": {"a": 3.935, "c": 10.632}, "sites": [["La", "2a", 0, 0, 0], ["Ni", "2c", 0, 0.5, 0.25], ["Cu", "2d", 0, 0.5, 0.75], ["P", "4e", 0, 0, 0.3655]]}}, "notes_on_the_results": {"notes": ["Through its 8 P, La shares faces with 4 La, edges with 4 La, 4 Ni and 4 Cu, and corners with 8 Ni and 8 Cu. Through its 4 P, Ni shares edges with 4 La and 4 Cu, and corners with 8 La and 4 Ni (Ni–P–Ni 117°). Through its 4 P, Cu shares edges with 4 La and 4 Ni, and corners with 8 La and 4 Cu (Cu–P–Cu 117°).", "The formation energy is relative to double hcp La, ferromagnetic fcc Ni, fcc Cu and black P (measured enthalpies usually start from red P or else from white P, which lies higher).", "No lower state came from starting with parallel or opposed spins."]}, "run_times": {"relaxation_and_ground_state": ["The learned potential PET-OMat, first guess at the structure, which DFT may not use (5 atoms): 8 s on 4 vCPUs (AMD EPYC).", "r²SCAN single point, 10 runs: from 7 s (5 atoms, 400 k-points, light settings) to 29 s (10 atoms, 200 k-points, spin-polarised, light settings) on 4 vCPUs (AMD EPYC), summing to 2.2 min.", "r²SCAN single point (10 atoms, 288 k-points, spin-polarised, light settings): 17 s on 16 vCPUs (AMD EPYC).", "r²SCAN relaxation (5 atoms, 512 k-points, 6 steps): 14 s on 4 vCPUs (AMD EPYC).", "r²SCAN single point with band energies (5 atoms, 576 k-points, bands at 256 k-points): 17 s on 4 vCPUs (AMD EPYC).", "Together these used 16 vCPU-minutes."]}}